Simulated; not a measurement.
{"formula": "CaSc3Ag4", "space_group": "P4/mmm", "property": "orbital make-up of the electronic states", "method": {"name": "r²SCAN, with Löwdin's projections of the states", "program": "our DFT code", "known_error": "In our tests on 61 crystals, our DFT code and VASP agreed within 0.05 eV on a centre and 1 point on a share nine times in ten, but another choice of orbitals often changes a share by 10 to 60% of itself, and typically moves a centre by 0.1 eV, or by 0.3 for an early metal's d and 0.7 for a metal's p."}, "notes": ["Our DFT code projects the states on free atoms' orbitals, made orthogonal by Löwdin's method, and our own script averages over energy, so counts and shares are approximate.", "A shell's centre is the mean energy of the middle 80% of its filled states, over all its element's atoms, and its marks are the means around their 10% and 90% points. Its count includes its share of the bonds, so a formally empty shell has one too.", "Energies are from the Fermi level, and states are counted down to −12 eV, or −17 for Sc 3d. A shell may have gaps between its marks, so its centre is a mean and needn't be a level. Weight in a distant band can pull a mark far out, and the centre too.", "Densities of states are of both spins, and are converged to about 5%, except beside narrow peaks and in dips. Those at the Fermi level are averaged over about 0.1 eV, so beside a steep edge they take in its tail.", "The rest of the states lies in shells that aren't named, such as most elements' outer s, or in no orbital, as between the atoms. Most metals' empty p shells aren't projected on, so their neighbours' counts and shares take in part of that weight.", "The empty d shell of Ca is projected on for the shares, and not for the counts.", "The d shells of Ca and Sc are wide enough to take in part of the neighbours' states, so their weight in the filled states and at the Fermi level can be too high."], "structure": {"cell": {"a": 4.903, "c": 6.973}, "sites": [["Ca", "1a", 0, 0, 0], ["Sc", "1b", 0, 0, 0.5], ["Sc", "1c", 0.5, 0.5, 0], ["Sc", "1d", 0.5, 0.5, 0.5], ["Ag", "4i", 0, 0.5, 0.2692]], "relaxed_in": "r²SCAN", "starting_structure": "a calculated one from the Alexandria database"}, "values": {"filled_shells": {"Sc 3d": {"electrons_per_atom": 1.9, "centre_eV": -1.59, "lower_mark_eV": -5.3, "upper_mark_eV": -0.2}, "Ag 4d": {"electrons_per_atom": 9.8, "centre_eV": -5.24, "lower_mark_eV": -5.7, "upper_mark_eV": -4.7}}, "states_at_the_fermi_level_per_eV_per_atom": 0.73, "mean_states_per_eV_per_atom_in_ranges_from_the_fermi_level": {"−1.5 to 0 eV": 0.54, "−0.3 to 0 eV": 0.78, "0 to 0.3 eV": 0.71, "0 to 1.5 eV": 1.04}, "shares_at_the_fermi_level_percent": {"Sc 3d": 57, "Ca 3d": 7, "Ag 4d": 4, "the rest": 31}, "states_at_the_fermi_level_per_eV_per_atom_of_its_element": {"Ca 3d": 0.43, "Sc 3d": 1.12, "Ag 4d": 0.061}}, "ground_state": {"method": "r²SCAN", "program": "our DFT code", "energy_above_hull_meV_per_atom": 37, "magnetic_order": "none"}, "notes_on_the_results": {"notes": ["Within 1.5 eV of the Fermi level the density of states, per eV and atom and averaged over about 0.1 eV, is highest (1.60) at +1.45 eV. Within 1.5 eV of the Fermi level it is lowest (0.25) at the lower end of that range."]}, "run_times": {"this_property": ["Our DFT code, r²SCAN single point with density of states, 2 runs (8 atoms, 245 k-points, 1,960-point k-mesh for the density of states): 13 to 17 s each on 16 vCPUs (AMD EPYC).", "Of these, the runs added for the analysis of the shells (methods run: r²SCAN) used 3.5 vCPU-minutes.", "Of these, the runs added for the analysis of the Fermi level (methods run: r²SCAN) used 4.5 vCPU-minutes.", "A calculation may also rest on runs that weren't added for it."]}}